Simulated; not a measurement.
{"formula": "BaMoF6", "space_group": "P-1", "property": "lattice thermal conductivity", "of": {"temperature_K": 300}, "method": {"name": "the phonons' Boltzmann equation with three-phonon, four-phonon and isotope scattering but none by spins, and wave-like tunnelling between branches, on forces from r²SCAN+U", "program": "The DFT code, phono3py 4.13 and FourPhonon 1.3, with our own scripts for the force constants", "known_error": "Our test against measurement left out runs that failed such a check."}, "notes": ["The crystal is taken as perfectly ordered, and any mixing of its elements on one kind of site, as in a solid solution, would usually lower the conductivity, and greatly if their masses differ widely.", "The forces are those of the ferromagnetic state that was calculated, at 0 K. Heat that the spins carry is left out, and so is their scattering of phonons. That scattering would lower the lattice's part, above all where the spins are disordered. In our test at 300 K, MnF₂, MnO and MnTe, and NiO and Fe₂O₃ with a U, came out at 0.7 to 1.4 times their measured conductivities, but Cr₂O₃ at 3.4 times.", "An element's sites are numbered in the order in which the structure lists them.", "Wavevectors q are in the reciprocal axes of the conventional cell.", "The remaining notes are on the crystal's structure and ground state.", "The gap in r²SCAN+U may be too narrow, but a U on Mo or W can also open a gap in a crystal that is really a metal.", "r²SCAN+U can choose the wrong magnetic order, or give one to a crystal that really has none.", "With a U, an order of the d orbitals can distort a crystal far more than it really does."], "caution": "Some of these results are doubtful; see the notes after them.", "structure": {"cell": {"a": 4.779, "b": 4.976, "c": 5.019, "alpha": 96.97, "beta": 97.14, "gamma": 97.62}, "sites": [["Ba", "1a", 0, 0, 0], ["Mo", "1h", 0.5, 0.5, 0.5], ["F", "2i", 0.1662, 0.5687, 0.2698], ["F", "2i", 0.2682, 0.1707, 0.5674], ["F", "2i", 0.4355, 0.7395, 0.8339]], "relaxed_in": "r²SCAN+U (U = 2.7 eV on Mo)", "starting_structure": "a calculated one, made by putting other elements into a structure from the Materials Project or the Crystallography Open Database and relaxing it with the learned potential PET-OMat"}, "values": {"conductivity_W_per_m_K": null}, "ground_state": {"method": "r²SCAN+U", "program": "dft", "energy_above_hull_meV_per_atom": 0, "magnetic_order": "ferromagnetic", "kind_of_order_is_decided_in_this_method": false}, "notes_on_the_results": {"notes": ["Those differ slightly, which adds to the error of any difference between the runs, and can by itself fail a check.", "The conductivity isn't settled, since the fitted force constants miss the cubic forces by 33.4%, where the limit is 25%. That is a failure of the fit, which in a magnet or a metal can come of the electrons changing their state as the atoms move.", "The solution itself came to 2.05 W/(m K), as a mean over directions. That and the figures below may be far off, and count as no values. The force constants were fitted to the forces in 178 randomly displaced supercells, with Born charges found by perturbation theory with PBEsol+U, on the crystal as relaxed in that, with a U of 4.38 eV on Mo.", "By direction, the solution came to 2.06 W/(m K) along a, 1.96 along b and 1.97 along c, and its principal values are 1.72, 1.93 and 2.52. The lowest lies 39° from c.", "The heat capacity is 2.45 MJ/(m³ K). In displacements as large as classical thermal motion's, the cubic forces are 21% of the harmonic ones. The strongest bonds set that figure, which says little of a loosely held atom. Over all the modes, most of which carry little heat, the phonons' widths are on average 4.5% of their frequencies. Four-phonon collisions make 10% of the scattering of those that carry the heat.", "Half of the heat is carried by phonons below 60 cm⁻¹, and nine tenths below 224, in a spectrum that reaches 627 and whose widest gap runs from 315 to 395. Half is carried by free paths of over 6.4 nm, in modes that hold 2.8% of the heat capacity. Half is carried by phonons that are faster than 2.2 km/s, and half by those that live longer than 2.8 ps. These medians follow whichever modes still carry the heat, so more scattering can raise them.", "By frequency, in steps of 50 cm⁻¹ from zero, the shares of the heat are 38, 40, 8, 3, 2, 1, 0, 0, 1 and 2%, with 5% above 500. By branch, counted from the lowest at each wavevector, the first 6 carry 24, 23, 24, 5, 3 and 2%, and the other 18 together 19%.", "These are the 8 modes with the largest shares of the heat on this mesh of 1,331 wavevectors, each with its number of equivalent wavevectors, its frequency, speed and lifetime, and their joint share: branch 3 at q = (1/11, 0, 0), ×2, 25 cm⁻¹, 4.0 km/s, 16 ps, 1.5%; branch 3 at q = (0, 1/11, 0), ×2, 22 cm⁻¹, 4.0 km/s, 14 ps, 1.3%; branch 2 at q = (0, 0, 1/11), ×2, 17 cm⁻¹, 2.6 km/s, 30 ps, 1.1%; branch 3 at q = (0, 0, 1/11), ×2, 21 cm⁻¹, 3.8 km/s, 13 ps, 1.1%; branch 2 at q = (0, 1/11, 0), ×2, 18 cm⁻¹, 3.1 km/s, 20 ps, 1.0%; branch 3 at q = (1/11, −1/11, 0), ×2, 33 cm⁻¹, 4.0 km/s, 8.0 ps, 0.7%; branch 1 at q = (0, 1/11, 0), ×2, 15 cm⁻¹, 2.8 km/s, 16 ps, 0.7%; branch 3 at q = (1/11, 0, −1/11), ×2, 31 cm⁻¹, 3.8 km/s, 8.3 ps, 0.6%. The modes nearest Γ also stand for the longer waves that the mesh misses, so their shares, and those of the lowest frequencies, depend on the mesh.", "It would be 10% higher without four-phonon scattering, the same with one isotope of each element, and the same by relaxation times. Tunnelling between modes gives 14% of it, or 0.30 W/(m K), which is left out of the shares of the heat above. Our own correction for the longest sound waves, which phono3py's mesh samples poorly, gives 6% of the conductivity. In grains of 100 nm, whose walls scatter every phonon, it is 1.86 W/(m K), or 91% as much. That includes 0.30 W/(m K) of tunnelling, which was calculated again with the walls' scattering added to the modes' widths. Of the heat in those grains, tunnelling aside, half is carried below 64 cm⁻¹ and nine tenths below 246, and the lowest three branches carry 69%. With tunnelling, the conductivity within such a grain is 1.87 W/(m K) along a, 1.78 along b and 1.80 along c. Tunnelling isn't calculated again for the mean values without four-phonon scattering and with one isotope of each element, but is held at 0.30 W/(m K).", "By the fitted force constants, the lowest optical mode at Γ is 96 cm⁻¹, with 59% of its kinetic energy on Ba, 26% on F (13% on F2) and 15% on Mo; and the lowest mode of the waves that double the cell, at q = (0, 1/2, 1/2), is 46 cm⁻¹, with 54% of its kinetic energy on Ba, 23% on F (14% on F3) and 23% on Mo. A mode can be low because its atoms are heavy, so these shares needn't show which atom is held most loosely.", "At 300 K its phonons are strongly damped. Heat then also shifts their frequencies, which is left out, and can change the value by a third or more.", "A separate calculation of its harmonic spectrum, by frozen waves, found no imaginary mode at its own wavevectors.", "The remaining notes are on the crystal's structure and ground state.", "The crystal's relaxation began in space group R-3m with 8 atoms in the primitive cell, and didn't keep that symmetry.", "The magnetic order is undecided, since the lowest states are too close to rank with confidence.", "The gap depends on the order: in r²SCAN+U and on the same k-points, another state, with opposed spins and no net moment, has a gap that is 0.09 eV wider."]}, "run_times": {"this_property": ["Drawing of randomly displaced supercells: 2 s on 4 vCPUs (AMD EPYC).", "r²SCAN+U single point, 98 runs (spin-polarised): from 14 s (40 atoms, 6 k-points) to 1.7 min (40 atoms, 2×2×2 k-mesh) on 16 vCPUs (AMD EPYC), summing to 52 min.", "r²SCAN+U single point, 83 runs (spin-polarised): from 21 s (24 atoms, 6 k-points) to 1.7 min (24 atoms, 12 k-points) on 4 vCPUs (AMD EPYC), summing to 62 min.", "r²SCAN+U single point (24 atoms, 2×2×2 k-mesh, spin-polarised): 5.2 min on 4 vCPUs (AMD EPYC).", "PBEsol+U single point, 4 runs (8 atoms, spin-polarised): from 7 s (48 k-points, light settings) to 15 s (90 k-points) on 4 vCPUs (AMD EPYC), summing to 41 s.", "PBEsol+U search for the lowest filling of the orbitals, 2 runs (8 atoms, 3×3×3 k-mesh, spin-polarised, light settings): 7 to 36 s each on 4 vCPUs (AMD EPYC).", "PBEsol+U relaxation, 2 runs (8 atoms, spin-polarised): 16 s (90 k-points, 10 steps) and 17 s (360 k-points, 2 steps) on 16 vCPUs (AMD EPYC).", "PBEsol+U single point with band energies, 3 runs (8 atoms, 360 k-points, spin-polarised): from 10 s (bands at 15 k-points) to 13 s (bands at 262 k-points) on 16 vCPUs (AMD EPYC), summing to 34 s.", "PBEsol+U DFPT permittivity and Born charges with their ground state (8 atoms, 144 k-points, further k-points of its own for the field's response, spin-polarised): 57 s on 16 vCPUs (AMD EPYC).", "phono3py and FourPhonon, phonon Boltzmann transport with three-phonon scattering and randomly sampled four-phonon processes, after a fit of force constants to given forces (8 atoms, 1,331 three-phonon q-points): 7.9 min on 16 vCPUs (Intel Xeon).", "Together these used 21 vCPU-hours."]}}